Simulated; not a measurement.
{"formula": "Y3WAl3Ge2", "space_group": "P-62m", "property": "orbital make-up of the electronic states", "method": {"name": "r²SCAN, with Löwdin's projections of the states", "program": "our DFT code", "known_error": "In our tests on 61 crystals, our DFT code and VASP agreed within 0.05 eV on a centre and 1 point on a share nine times in ten, but another choice of orbitals often changes a share by 10 to 60% of itself, and typically moves a centre by 0.1 eV, or by 0.3 for an early metal's d and 0.7 for a metal's p."}, "notes": ["Our DFT code projects the states on free atoms' orbitals, made orthogonal by Löwdin's method, and our own script averages over energy, so counts and shares are approximate.", "A shell's centre is the mean energy of the middle 80% of its filled states, over all its element's atoms, and its marks are the means around their 10% and 90% points. Its count includes its share of the bonds, so a formally empty shell has one too.", "Energies are from the Fermi level, and states are counted down to −17 eV. A shell may have gaps between its marks, so its centre is a mean and needn't be a level. Weight in a distant band can pull a mark far out, and the centre too.", "Densities of states are of both spins, and are converged to about 5%, except beside narrow peaks and in dips. Those at the Fermi level are averaged over about 0.1 eV, so beside a steep edge they take in its tail.", "The rest of the states lies in shells that aren't named, such as most elements' outer s, or in no orbital, as between the atoms. Most metals' empty p shells aren't projected on, so their neighbours' counts and shares take in part of that weight.", "The d shell of Y is wide enough to take in part of the neighbours' states, so its weight in the filled states and at the Fermi level can be too high.", "These states are calculated without spin–orbit coupling, which would split W 5d.", "The remaining notes are on the crystal's structure and ground state.", "The magnetic orders were compared without spin–orbit coupling, which is strong on W, and can change which is lowest.", "r²SCAN can give a metal moments that are too large, or that the real one lacks, and can choose the wrong order."], "caution": "The crystal's structure or ground state is in some doubt; see the notes after the results.", "values": {"filled_shells": {"Y 4d": {"electrons_per_atom": 2.1, "centre_eV": -2.44, "lower_mark_eV": -6.8, "upper_mark_eV": -0.6}, "W 5d": {"electrons_per_atom": 5.2, "centre_eV": -1.78, "lower_mark_eV": -4.0, "upper_mark_eV": -0.6}, "Al 3p": {"electrons_per_atom": 2.1, "centre_eV": -3.23, "lower_mark_eV": -7.8, "upper_mark_eV": -0.9}, "Ge 4s": {"electrons_per_atom": 1.3, "centre_eV": -8.93, "lower_mark_eV": -10.0, "upper_mark_eV": -4.8}, "Ge 4p": {"electrons_per_atom": 3.1, "centre_eV": -2.78, "lower_mark_eV": -5.4, "upper_mark_eV": -1.1}}, "states_at_the_fermi_level_per_eV_per_atom": 0.33, "mean_states_per_eV_per_atom_in_ranges_from_the_fermi_level": {"−1.5 to 0 eV": 0.52, "−0.3 to 0 eV": 0.25, "0 to 0.3 eV": 0.39, "0 to 1.5 eV": 0.44}, "shares_at_the_fermi_level_percent": {"Y 4d": 34, "W 5d": 26, "Al 3p": 19, "Ge 4p": 10, "Ge 4s": 1, "the rest": 10}, "states_at_the_fermi_level_per_eV_per_atom_of_its_element": {"Y 4d": 0.34, "W 5d": 0.79, "Al 3p": 0.19, "Ge 4s": 0.017, "Ge 4p": 0.14}}, "structure": {"cell": {"a": 7.003, "c": 4.319}, "sites": [["Y", "3f", 0.4279, 0, 0], ["W", "1a", 0, 0, 0], ["Al", "3g", 0.7666, 0, 0.5], ["Ge", "2d", "1/3", "2/3", 0.5]], "relaxed_in": "r²SCAN", "starting_structure": "a calculated one from the Alexandria database"}, "ground_state": {"method": "r²SCAN", "program": "our DFT code", "energy_above_hull_meV_per_atom": 87, "magnetic_order": "antiferromagnetic", "kind_of_order_is_decided_in_this_method": false}, "notes_on_the_results": {"notes": ["Within 1.5 eV of the Fermi level the density of states, per eV and atom and averaged over about 0.1 eV, is highest (0.74) at the lower end of that range. Within 1.5 eV of the Fermi level it is lowest (0.23) at −0.25 eV.", "The remaining notes are on the crystal's structure and ground state.", "The magnetic order is undecided, since the lowest states are too close to rank with confidence."]}, "run_times": {"this_property": ["Our DFT code, r²SCAN single point with density of states (18 atoms, 120 k-points, 900-point k-mesh for the density of states, spin-polarised): 2.2 min on 16 vCPUs (AMD EPYC)."]}}